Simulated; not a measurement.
{"formula": "Cu2In2SiS6", "space_group": "Cc", "property": "large polarons", "method": {"name": "r²SCAN, by Fröhlich's model and Feynman's solution of it, from the band masses, the Born charges and the vibrations at Γ", "program": "dft", "known_error": "In our tests on six simple semiconductors and halides, the electrons' coupling lay within 20% of the value that follows from measurements in five (listed by Devreese, arXiv:cond-mat/0004497) and was half of it in CuCl (whose measured phonon we took from memory), and holes, edges of d or f bands and compounds of Pb, Bi or Po weren't tested."}, "notes": ["Spin–orbit coupling is left out. Where an edge is made of the levels of In, other than s levels, it can change that carrier's mass severalfold, and the other values change with the mass.", "Masses are in electron masses, at the polar phonons' energy from each band edge, and α is the Fröhlich coupling. The model leaves out short-range forces, which can trap a carrier whatever its α.", "The remaining notes are on the crystal's structure and ground state.", "r²SCAN puts Cu's and Ag's filled d levels too high, so such a compound's gap is typically 0.6 to 1.1 eV too narrow, and can close."], "caution": "Some of these results are doubtful; see the notes after them.", "structure": {"cell": {"a": 11.919, "b": 6.812, "c": 12.011, "beta": 110.34}, "sites": [["Cu", "4a", 0, 0.1156, 0], ["Cu", "4a", 0.2008, 0.2714, 0.6548], ["In", "4a", 0.0167, 0.3814, 0.3053], ["In", "4a", 0.3416, 0.0711, 0.9984], ["Si", "4a", 0.267, 0.2407, 0.2401], ["S", "4a", 0.0196, 0.2276, 0.4967], ["S", "4a", 0.1906, 0.2607, 0.0536], ["S", "4a", 0.1947, 0.0119, 0.7912], ["S", "4a", 0.2143, 0.5, 0.3048], ["S", "4a", 0.3824, 0.2496, 0.6087], ["S", "4a", 0.4546, 0.242, 0.3069]], "relaxed_in": "r²SCAN", "starting_structure": "a calculated one from the Materials Project"}, "values": {"electron_frohlich_coupling": 0.622, "electron_polaron_binding_meV": 15, "electron_polaron_mass_m_e": 0.25, "hole_frohlich_coupling": 1.63, "hole_polaron_binding_meV": 40, "hole_polaron_mass_m_e": 2.0, "mean_longitudinal_polar_phonon_meV": 24}, "ground_state": {"method": "r²SCAN", "program": "dft", "energy_above_hull_meV_per_atom": 47, "magnetic_order": "none"}, "notes_on_the_results": {"notes": ["ε∞ is 7.32 and ε₀ is 12.0, and 1/ε∞ − 1/ε₀, as a mean over directions, is 0.0529. The longitudinal polar modes that screen most lie between 8 and 68 meV. One mean stands for them only roughly.", "Electrons, at Γ: the conductivity mass is 0.22, and α uses ⟨√m⟩² = 0.22. Summed over the polar modes, α is 0.62, and with a mean phonon of 24 meV the length √(ħ/2mω) is 27.1 Å. The polaron is bound by 15.0 meV, and its mass is 0.25.", "Holes, at Γ: the conductivity mass is 1.4, and α uses ⟨√m⟩² = 1.5. Summed over the polar modes, α is 1.63, and with a mean phonon of 24 meV the length √(ħ/2mω) is 10.4 Å. The polaron is bound by 39.7 meV, and its mass is 2.0. With the band's anisotropy, the coupling adds to the polaron's mass, to first order, as α = 1.84 would in a round band. By direction and band, the masses run from about 0.82 to 4.1 or more, so one mass stands for them only roughly.", "Each band within 0.12 eV of an edge is calculated out to 0.4 Å⁻¹ from it, and interpolated smoothly between the calculated directions. The conductivity mass is from the carriers' mean squared speed in those bands, by Boltzmann's weights. Their kT is set to two fifths of the phonons' energy, so that a parabolic band's current would be carried at that energy.", "For the coupling and the range of masses, a band is taken as a parabola in each direction, which understates α and the polaron's mass where it flattens further out. Where it doesn't reach the phonons' energy, the parabola is fitted where it comes nearest to that, and is rough. In the coupling, a split-off band counts by its Boltzmann factor at 300 K, or is left out if it's over 0.04 eV away and flat in some direction. A polaron's mass is the conductivity mass times the factor that Feynman's whole solution gives for the ellipsoid that best fits its band.", "With so narrow a calculated gap, ε∞ and a light band's mass can be far off, and the polarons' values with them."]}, "run_times": {"this_property": ["r²SCAN DFPT Γ-point phonons, permittivity and Born charges with their ground state (22 atoms, 98 k-points, further k-points of its own for the field's response): 8.7 min on 16 vCPUs (AMD EPYC).", "r²SCAN single point with band energies (22 atoms, 64 k-points, bands at 105 k-points): 44 s on 16 vCPUs (AMD EPYC).", "Together these used 2.5 vCPU-hours."]}}